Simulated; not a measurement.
{"formula": "Mg6RhIr", "space_group": "Pmm2", "property": "optical response and colour of a metal", "method": {"name": "r²SCAN", "program": "dft", "known_error": "In our tests on 21 metals, its reflectance near 633 nm missed the measured one by 4 percentage points in the median, but by 19 to 28 in copper, TiN and AuAl₂, and in an earlier test by 38 in VN."}, "notes": ["The spectrum is that of independent particles, without local fields or spin–orbit coupling. The free electrons' damping isn't calculated, but taken as 0.1 eV. The transitions between bands are smeared by 0.1 eV, and their lifetimes, which would smooth peaks and dips, are left out.", "A reflectance is a flat surface's at normal incidence, and the colour is that of its mirror reflection in daylight. They and ε are means over polarisations. The film is free-standing and has that mean ε, and the sunlight is AM1.5G. The sphere is far smaller than the wavelength, and a value for a range is a mean over photon energy. The dip is the lowest clear local minimum from 390 to 750 nm, and its place is only rough.", "The lowest plasmon is taken as the first energy at which ε₁ rises through zero with an ε₂ under 2, or under 5 if that zero is sharp. The strongest peak of energy loss can lie far higher. Over 8 eV ε₁ often grazes zero, so the plasmon can be many eV wide, and another zero could have counted. Its energy hasn't been tested against measurement."], "values": {"unscreened_plasma_energy_of_free_electrons_eV": 4.84, "least_unscreened_plasma_energy_over_polarisations_eV": 4.41, "polarisation_of_plasmon_and_onset": "along a", "lowest_plasmon_eV": 13.88, "interband_onset_eV": null, "reflectance_percent": {"450 nm": 53, "550 nm": 61, "633 nm": 60, "650 nm": 60}, "permittivity_at_633_nm": {"ε1": -6.5, "ε2": 19}, "dip_in_reflectance": {"wavelength_nm": 410, "reflectance_percent": 50}, "interband_ε2": {"0.5 eV": 56, "0.75 eV": 52, "1 eV": 34, "1.25 eV": 22, "1.5 eV": 20, "2 eV": 18, "3 eV": 11, "5 eV": 4.2}, "plasmonic_quality_−ε1/ε2_at_633_nm": 0.35, "colour_CIELAB": {"L*": 82, "a*": -2, "b*": 6, "C*": 6}, "sunlight_absorbed_by_an_opaque_piece_percent": 36, "daylight_through_a_10_nm_film_percent": 26, "width_of_hyperbolic_range_eV": 0.0, "absorption_of_a_small_sphere_in_water_um2_per_um3": {"400 to 700 nm": 19, "700 to 1350 nm": 5.4}, "mean_interband_ε2_from_800_to_2500_nm": 36}, "structure": {"cell": {"a": 4.635, "b": 5.813, "c": 5.099}, "sites": [["Mg", "1a", 0, 0, 0], ["Mg", "1d", 0.5, 0.5, 0.2645], ["Mg", "2g", 0, 0.2502, 0.4616], ["Mg", "2h", 0.5, 0.2469, 0.7986], ["Rh", "1b", 0, 0.5, 0.9454], ["Ir", "1c", 0.5, 0, 0.3109]], "relaxed_in": "r²SCAN", "starting_structure": "a calculated one from the Open Quantum Materials Database"}, "ground_state": {"method": "r²SCAN", "program": "dft", "energy_above_hull_meV_per_atom": 39, "magnetic_order": "none"}, "notes_on_the_results": {"notes": ["The free electrons' plasma energy is 4.84 eV (5.6 along a, 4.4 along b and 4.4 along c). The plasmon is given for light polarised along a, where the crystal conducts best. With the transitions between bands, the lowest plasmon lies at 13.88 eV, where that polarisation's ε₁ rises through zero and ε₂, with the free electrons' part, is 0.58.", "For light polarised along a, the ε₂ of the transitions between bands is already over 1 at 0.3 eV, the lowest energy that is looked at, so no onset is given. A clear window, in which it stays under 1 just above the plasmon, is looked for only where the plasmon lies under 5 eV.", "At 633 nm, depending on the polarisation, it reflects 59% along a, 64% along b and 58% along c, a contrast of 6 points.", "The absorption of a small sphere of it in water has no strong, clear peak between 0.5 and 5 eV, but rises to 117 μm² per μm³ by 5 eV. The sphere's plasmon needs ε₁ near −3.5 and a small ε₂."]}, "run_times": {"this_property": ["r²SCAN single point with independent-particle optics (8 atoms, 420 k-points, 210-point k-mesh for the optics, 102 bands, k·p interpolation between the k-points): 56 s on 4 vCPUs (AMD EPYC)."]}}